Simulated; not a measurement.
{"formula": "Ti5Ru6Sb", "space_group": "Immm", "property": "electric field gradients and quadrupole couplings", "method": {"name": "r²SCAN", "program": "dft", "known_error": "In our tests on 74 crystals, 83 quadrupole couplings of various elements lay typically 10% from the measured ones, and within 25% four times in five, though small ones can be far off."}, "notes": ["The gradients are for atoms at rest. Vzz is the tensor's principal value of largest size. A coupling is the size of eQVzz/h, for the isotope's tabulated quadrupole moment Q (Stone, IAEA, INDC(NDS)-0833, 2021). A site's number counts its element's sites in the structure's order.", "Spin–orbit coupling is left out, which can move the gradients at and beside Sb. In our tests it moved some heavy elements' by next to nothing, and Bi's in Bi₂Se₃ by over half."], "caution": "Some of these results are doubtful; see the notes after them.", "values": {"sites": {"Ti1": {"Vzz_1e21_V_per_m2": 4.15, "asymmetry": 0.5, "isotope": "49Ti", "quadrupole_coupling_size_MHz": 24.8, "highest_NQR_line_MHz": 5.17}, "Ti2": {"Vzz_1e21_V_per_m2": -2.01, "asymmetry": 0.39, "isotope": "49Ti", "quadrupole_coupling_size_MHz": 12.0, "highest_NQR_line_MHz": 2.53}, "Ti3": {"Vzz_1e21_V_per_m2": -0.11, "asymmetry": 0.75, "isotope": "49Ti", "quadrupole_coupling_size_MHz": 0.645, "highest_NQR_line_MHz": 0.13}, "Ru1": {"Vzz_1e21_V_per_m2": -0.76, "asymmetry": 0.21, "isotope": "101Ru", "quadrupole_coupling_size_MHz": 8.42, "highest_NQR_line_MHz": 2.5}, "Ru2": {"Vzz_1e21_V_per_m2": 0.52, "asymmetry": 0.88, "isotope": "101Ru", "quadrupole_coupling_size_MHz": 5.79, "highest_NQR_line_MHz": 1.56}, "Sb": {"Vzz_1e21_V_per_m2": 2.06, "asymmetry": 0.77, "Vzz_axis": "along b", "isotope": "121Sb", "quadrupole_coupling_size_MHz": 27.1, "highest_NQR_line_MHz": 7.44}}}, "structure": {"cell": {"a": 4.36, "b": 6.169, "c": 13.112}, "sites": [["Ti", "2a", 0, 0, 0], ["Ti", "4i", 0, 0, 0.3325], ["Ti", "4j", 0.5, 0, 0.1678], ["Ru", "4h", 0, 0.2561, 0.5], ["Ru", "8l", 0, 0.2472, 0.1685], ["Sb", "2d", 0.5, 0, 0.5]], "relaxed_in": "r²SCAN", "starting_structure": "a guess, made by putting other elements into another crystal's structure, and relaxing or resizing it with learned potentials"}, "ground_state": {"method": "r²SCAN", "program": "dft", "energy_above_hull_meV_per_atom": 6, "magnetic_order": "none"}, "notes_on_the_results": {"notes": ["By Löwdin's projections, Sb's p orbital along the axis of Vzz holds 1.13 electrons, and the two across it 1.17 each on average. These counts move charge from anions to cations, so they compare only between sites with like neighbours, and to about 0.03 electron. In our tests an imbalance of under 0.2 electron followed the gradient poorly.", "At Ti1, Ti2, Ti3, Ru1 and Ru2, a coarser mesh of k-points may change the gradient by up to a quarter, or by 0.04 × 10²¹ V/m² where it is small.", "Where the asymmetry is near 1, Vzz's sign and axis say little."]}, "run_times": {"this_property": ["r²SCAN single point with electric field gradients (12 atoms, 1,125 k-points): 23 s on 16 vCPUs (AMD EPYC).", "r²SCAN single point with electric field gradients (12 atoms, 480 k-points): 30 s on 4 vCPUs (AMD EPYC).", "r²SCAN single point (12 atoms, 480 k-points): 38 s on 4 vCPUs (AMD EPYC).", "Together these used 11 vCPU-minutes."]}}